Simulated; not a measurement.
{"material": "amorphous SiO₂/largely crystalline HfO₂ with an oxide layer of 75% Nd and 25% Sr", "family": "dipole layers between amorphous silica and largely crystalline hafnia", "design": {"dopant": "Nd", "codopant": "Sr", "share": 25}, "added_cations_1e14_per_cm2": {"Nd": 5.44, "Sr": 1.81}, "method": "Learned potentials made this structure. NEP89 quenched the two films, and PET-MAD relaxed them, and then, with every mass set to 25 u, melted the middle of the stack at 5000 K, held it at 3200 K for 4.5 ps, cooled it to 1400 K in 9 ps and then to 100 K, and relaxed it. r²SCAN in our DFT code at 500 eV (PAW, Γ point, dipole correction) then relaxed it for up to 12 steps, towards 0.12 eV/Å. Atoms tagged 0 stayed where the potentials put them, and those tagged 2 moved as one body. The undoped stacks' and crystalline oxides' values were calculated beforehand in our DFT code, with the same PAW files. A threshold shift is the vacuum step of a blank, which is the same stack with a layer of HfO₂, less this stack's. The learned potential is poor for open 4f shells, so it melted La in place of Nd, and only the DFT relaxation tells the two apart. There Nd is trivalent, with its 4f electrons held in the core, so their levels are left out of the gap.", "check_against_measurements": "This method missed its check: for six elements, differences between mean shifts were 0.32 V off, where 0.25 was allowed and predicting no change gives 0.44. That supports a large change's direction, and not its size. The other quantities are unchecked. No measured shift was compared for Nd. Measured with Sr alone, in other stacks: the most negative of five caps of unknown dose (Kirsch et al., Applied Physics Letters, 2008), whose shifts were 0.25 to 0.6 V in size (Sivasubramani et al., VLSI Symposium 2007).", "limits": "There is no silicon channel, gate metal or fixed charge, and the layer was put at the interface by hand. The potentials have no explicit long-range electrostatics. PET-MAD's energies favour large dipoles more than r²SCAN's do, so it probably exaggerates differences between layers. The slab's free faces can set its gap. The melt's height is fixed by an assumed volume for each oxide, which the added thickness mostly repeats.", "note": "This is one small glass. Its step scatters from glass to glass by 0.6 to 1.2 V, depending on the layer, so only the mean of many is a prediction. A state's shares are as our DFT code divides it among the atoms, and another division would give other shares.", "caution": "Some of these results are doubtful; see the notes after them.", "zero_of_the_shifts": "The blank only adds HfO₂ to HfO₂, which should shift nothing, yet its vacuum step lies 0.26 ± 0.05 V from that of the stack with no layer, for an unknown cause. So the zero of these shifts is unsure by about that much, and those from the blank were mostly more negative than the measured ones.", "threshold_shift_of_all_cells_V": {"mean": -0.916, "standard_error": 0.079, "cells": 127, "mean_from_the_stack_with_no_layer": -0.652}, "r2SCAN": {"vacuum_step_hafnia_less_silica_eV": 0.424, "slab_gap_eV": 3.463, "highest_filled_state_shares": {"O": 0.96, "Si": 0.0, "Hf": 0.04, "Nd": 0.0, "Sr": 0.0}, "lowest_empty_state_shares": {"O": 0.66, "Si": 0.31, "Hf": 0.01, "Nd": 0.01, "Sr": 0.01}, "threshold_shift_V": -1.4, "largest_force_left_eV_per_angstrom": 0.109, "dopants": {"Nd": {"effective_coordination_number": 5.37, "oxygen_bond_angstrom": 2.383, "share_of_its_oxygens_on_Si": 0.32, "share_of_its_oxygens_on_Hf": 0.72}, "Sr": {"effective_coordination_number": 5.16, "oxygen_bond_angstrom": 2.516, "share_of_its_oxygens_on_Si": 0.75, "share_of_its_oxygens_on_Hf": 0.17}}, "Si_O_Si_bridges": 45, "oxygens_on_one_Si": 8, "O_O_bonds": 0}, "structure_from_the_learned_potentials": {"cell_angstrom": [10.5, 10.5, 29.0], "elements": "O O O O O O Si O Si Si Si O O O O O Si Si Si O O O O O O Si Si Si O O O Si O O O O Si O O O O Si O O O O Si Si O O Si Si O O Si O O O O O Si Si Si Si O O O Si O O O Si O O Hf O O Hf O Hf O O O Hf O Hf O O O O Hf O Hf Hf Hf Hf O O O O O O Hf O O O Hf O Hf O O O O Hf O O Hf Hf O O O Hf O O Hf O Hf O O O Hf Hf O O O Hf Hf O O O O Hf O O Nd O Sr O Nd Nd Sr Nd O O O O Nd O O O O O Nd", "tags": "1011100110110100010100100110001000010111100100001000111100111110010101012111221222212211122121112112112221111211222212122112211221112212211122211111111111111111111", "positions_angstrom": [[7.718, 2.566, 9.683], [5.072, 6.774, 6.314], [5.649, 6.336, 9.859], [8.484, 3.957, 11.677], [1.667, 7.516, 12.27], [7.881, 7.636, 5.977], [1.552, 8.604, 6.319], [7.109, 8.383, 10.88], [4.209, 5.718, 9.617], [4.148, 9.952, 6.152], [7.511, 10.094, 11.314], [3.233, 6.704, 10.4], [2.979, 3.093, 6.221], [3.544, 0.836, 10.215], [3.766, 5.393, 8.044], [9.77, 1.144, 8.409], [4.413, 2.364, 6.453], [4.382, 0.141, 11.462], [8.202, 1.289, 8.812], [4.153, 4.294, 10.429], [1.189, 4.68, 7.803], [5.832, 3.13, 6.145], [0.37, 1.725, 11.425], [2.469, 7.542, 7.184], [9.342, 5.638, 5.256], [1.769, 6.42, 11.077], [2.445, 8.9, 12.68], [9.357, 4.074, 5.702], [6.7, 7.83, 8.168], [0.802, 9.751, 7.183], [0.899, 6.721, 9.715], [0.252, 5.694, 8.664], [4.373, 0.968, 5.604], [9.897, 6.681, 7.664], [2.63, 5.498, 5.721], [8.117, 6.202, 9.947], [3.447, 0.871, 8.606], [7.84, 1.342, 12.045], [0.654, 10.04, 9.875], [6.019, 3.157, 11.727], [9.79, 6.031, 12.08], [7.42, 2.819, 6.425], [1.883, 1.278, 8.423], [1.673, 4.92, 11.618], [0.444, 3.66, 5.614], [4.423, 2.023, 8.041], [1.805, 4.212, 6.346], [0.62, 0.262, 8.422], [5.881, 0.106, 11.016], [3.784, 10.035, 7.744], [9.432, 7.019, 6.123], [6.34, 7.835, 6.591], [4.024, 0.93, 12.821], [10.025, 4.626, 9.674], [6.946, 7.296, 9.697], [1.992, 2.094, 14.334], [8.34, 2.939, 5.016], [7.462, 1.465, 7.358], [3.673, 3.466, 12.915], [3.781, 9.139, 11.743], [4.804, 4.174, 11.96], [9.066, 5.287, 10.892], [3.523, 2.084, 13.834], [3.541, 6.37, 6.769], [8.438, 3.956, 7.1], [7.94, 10.478, 9.694], [2.795, 9.296, 5.447], [7.505, 2.713, 11.29], [5.598, 9.187, 6.027], [9.309, 9.934, 11.854], [0.24, 7.899, 5.58], [0.229, 0.106, 11.382], [7.784, 3.09, 21.965], [7.707, 2.337, 18.041], [2.697, 6.645, 19.715], [1.106, 5.679, 18.69], [7.783, 10.091, 21.966], [3.945, 1.336, 22.463], [10.482, 10.258, 18.971], [1.279, 6.585, 23.558], [7.827, 1.338, 23.923], [10.311, 6.587, 22.164], [10.31, 3.087, 22.166], [8.128, 3.335, 19.776], [2.574, 4.836, 23.934], [1.28, 3.085, 23.558], [3.61, 8.4, 20.412], [4.797, 9.94, 16.985], [8.859, 1.43, 20.354], [7.827, 4.838, 23.921], [6.534, 3.085, 23.552], [5.778, 4.858, 16.975], [9.197, 4.836, 22.45], [1.222, 4.774, 16.892], [4.871, 4.013, 18.534], [8.29, 10.104, 19.699], [0.133, 1.336, 23.978], [4.92, 7.216, 15.472], [1.029, 7.855, 19.891], [5.387, 1.335, 23.984], [9.543, 9.701, 15.119], [10.476, 4.861, 15.234], [1.28, 10.085, 23.558], [0.133, 4.837, 23.98], [2.533, 6.589, 21.976], [4.87, 2.101, 17.976], [3.152, 8.089, 16.094], [9.702, 7.614, 17.456], [6.415, 0.85, 17.346], [10.31, 10.086, 22.167], [8.755, 5.192, 17.975], [6.286, 0.008, 19.32], [5.058, 10.086, 22.171], [6.534, 6.585, 23.552], [2.574, 1.339, 23.935], [5.386, 8.335, 23.983], [8.398, 0.467, 14.062], [9.197, 1.336, 22.451], [0.534, 2.917, 17.111], [2.532, 3.09, 21.975], [7.784, 6.59, 21.965], [9.795, 6.541, 19.273], [9.316, 4.862, 20.378], [2.575, 8.338, 23.932], [3.946, 8.336, 22.461], [6.186, 7.816, 18.702], [10.144, 9.468, 17.048], [5.387, 4.836, 23.983], [7.826, 8.337, 23.92], [8.184, 10.068, 17.658], [4.8, 9.132, 18.871], [1.585, 9.747, 20.069], [0.132, 8.335, 23.98], [5.058, 3.086, 22.171], [6.357, 4.037, 19.787], [6.534, 10.085, 23.553], [9.198, 8.336, 22.45], [1.637, 9.48, 16.624], [7.164, 9.701, 13.006], [3.757, 4.975, 20.012], [5.058, 6.585, 22.169], [3.945, 4.835, 22.462], [2.532, 10.092, 21.976], [3.078, 4.009, 17.138], [4.292, 4.919, 15.208], [9.364, 2.218, 14.247], [1.75, 3.135, 10.066], [2.302, 6.298, 15.786], [0.385, 3.535, 13.247], [7.143, 6.872, 16.938], [9.953, 7.273, 14.067], [6.003, 7.713, 13.352], [2.963, 8.768, 14.178], [7.249, 1.133, 15.532], [4.386, 2.286, 15.173], [3.459, 7.546, 18.063], [8.82, 3.308, 16.261], [5.17, 5.493, 12.793], [2.956, 0.094, 19.022], [8.952, 8.262, 20.241], [1.348, 10.049, 12.443], [7.632, 7.015, 14.655], [2.763, 1.441, 16.922]]}, "structure_after_r2SCAN": {"cell_angstrom": [10.5, 10.5, 29.0], "elements": "O O O O O O Si O Si Si Si O O O O O Si Si Si O O O O O O Si Si Si O O O Si O O O O Si O O O O Si O O O O Si Si O O Si Si O O Si O O O O O Si Si Si Si O O O Si O O O Si O O Hf O O Hf O Hf O O O Hf O Hf O O O O Hf O Hf Hf Hf Hf O O O O O O Hf O O O Hf O Hf O O O O Hf O O Hf Hf O O O Hf O O Hf O Hf O O O Hf Hf O O O Hf Hf O O O O Hf O O Nd O Sr O Nd Nd Sr Nd O O O O Nd O O O O O Nd", "tags": "1011100110110100010100100110001000010111100100001000111100111110010101012111221222212211122121112112112221111211222212122112211221112212211122211111111111111111111", "positions_angstrom": [[7.741, 2.601, 9.639], [5.072, 6.774, 6.314], [5.617, 6.277, 9.813], [8.575, 3.928, 11.669], [1.634, 7.51, 12.259], [7.881, 7.636, 5.977], [1.552, 8.604, 6.319], [7.051, 8.348, 10.818], [4.168, 5.672, 9.631], [4.148, 9.952, 6.152], [7.402, 10.049, 11.214], [3.19, 6.647, 10.415], [2.979, 3.093, 6.221], [3.483, 0.914, 10.209], [3.766, 5.393, 8.044], [9.77, 1.144, 8.409], [4.413, 2.364, 6.453], [4.336, 0.134, 11.385], [8.202, 1.289, 8.812], [4.096, 4.242, 10.446], [1.189, 4.68, 7.803], [5.832, 3.13, 6.145], [0.249, 1.72, 11.332], [2.469, 7.542, 7.184], [9.342, 5.638, 5.256], [1.723, 6.371, 11.113], [2.356, 8.942, 12.568], [9.357, 4.074, 5.702], [6.7, 7.83, 8.168], [0.802, 9.751, 7.183], [0.888, 6.697, 9.727], [0.252, 5.694, 8.664], [4.373, 0.968, 5.604], [9.897, 6.681, 7.664], [2.63, 5.498, 5.721], [8.076, 6.14, 9.93], [3.447, 0.871, 8.606], [7.711, 1.343, 11.944], [0.614, 10.007, 9.85], [6.099, 3.342, 11.669], [9.849, 6.053, 11.988], [7.42, 2.819, 6.425], [1.883, 1.278, 8.423], [1.684, 4.864, 11.668], [0.444, 3.66, 5.614], [4.423, 2.023, 8.041], [1.805, 4.212, 6.346], [0.62, 0.262, 8.422], [5.797, 0.072, 10.826], [3.784, 10.035, 7.744], [9.432, 7.019, 6.123], [6.34, 7.835, 6.591], [4.047, 0.908, 12.761], [10.02, 4.607, 9.638], [6.908, 7.238, 9.675], [1.991, 2.162, 14.193], [8.34, 2.939, 5.016], [7.462, 1.465, 7.358], [3.899, 3.428, 13.085], [3.651, 9.163, 11.57], [4.799, 4.214, 11.966], [9.081, 5.279, 10.858], [3.566, 1.985, 13.863], [3.541, 6.37, 6.769], [8.438, 3.956, 7.1], [7.893, 10.458, 9.624], [2.795, 9.296, 5.447], [7.522, 2.754, 11.238], [5.598, 9.187, 6.027], [9.181, 9.932, 11.764], [0.24, 7.899, 5.58], [0.108, 0.101, 11.326], [7.34, 3.231, 21.59], [7.126, 2.462, 17.669], [2.289, 6.737, 19.415], [0.707, 5.755, 18.424], [7.339, 10.232, 21.591], [3.501, 1.477, 22.087], [10.062, 10.398, 18.637], [0.836, 6.726, 23.182], [7.383, 1.479, 23.547], [9.868, 6.728, 21.788], [9.867, 3.228, 21.79], [7.692, 3.519, 19.357], [2.13, 4.977, 23.558], [0.836, 3.226, 23.183], [3.189, 8.529, 20.048], [4.281, 9.886, 16.696], [8.406, 1.589, 19.949], [7.383, 4.978, 23.546], [6.09, 3.225, 23.177], [5.344, 4.872, 16.657], [8.753, 4.977, 22.075], [0.875, 4.847, 16.655], [4.433, 4.095, 18.259], [7.841, 10.266, 19.317], [-0.31, 1.476, 23.603], [4.677, 7.27, 15.291], [0.621, 7.971, 19.494], [4.944, 1.476, 23.608], [9.287, 9.644, 14.881], [10.178, 4.821, 14.99], [0.836, 10.225, 23.183], [-0.311, 4.978, 23.604], [2.09, 6.73, 21.601], [4.355, 2.177, 17.856], [2.877, 8.285, 15.944], [9.224, 7.58, 17.164], [5.866, 1.048, 16.918], [9.866, 10.226, 21.792], [8.357, 5.045, 17.635], [5.858, 0.158, 18.887], [4.614, 10.226, 21.795], [6.09, 6.725, 23.176], [2.131, 1.48, 23.56], [4.943, 8.475, 23.608], [8.197, 0.476, 13.9], [8.753, 1.477, 22.075], [0.247, 2.933, 16.881], [2.088, 3.231, 21.6], [7.341, 6.73, 21.59], [9.424, 6.697, 19.028], [8.897, 5.015, 20.023], [2.131, 8.479, 23.557], [3.503, 8.476, 22.086], [5.972, 7.958, 18.386], [9.714, 9.457, 16.821], [4.943, 4.976, 23.608], [7.382, 8.478, 23.545], [7.815, 10.223, 17.279], [4.512, 9.157, 18.578], [1.151, 9.877, 19.734], [-0.311, 8.475, 23.605], [4.614, 3.226, 21.795], [5.956, 4.286, 19.44], [6.09, 10.225, 23.177], [8.754, 8.476, 22.075], [1.239, 9.447, 16.405], [6.961, 9.703, 12.863], [3.311, 5.052, 19.715], [4.615, 6.725, 21.794], [3.501, 4.976, 22.087], [2.088, 10.232, 21.601], [2.705, 4.079, 16.796], [3.861, 5.174, 14.995], [9.314, 2.11, 14.108], [1.715, 3.112, 10.062], [1.925, 6.444, 15.543], [0.266, 3.468, 13.177], [6.794, 6.7, 16.704], [9.795, 7.219, 14.061], [5.805, 7.756, 13.306], [2.962, 8.922, 14.026], [7.014, 1.285, 15.232], [4.296, 1.85, 15.28], [3.21, 7.497, 17.799], [8.594, 3.194, 16.042], [4.993, 5.622, 12.69], [2.496, 0.241, 18.711], [8.572, 8.423, 19.884], [1.222, 10.057, 12.386], [7.438, 6.996, 14.509], [2.33, 1.549, 16.766]]}, "notes_on_the_results": {"known_limit": "Where our DFT code holds a lanthanide's 4f shell in the core, it uses pslibrary's PAW files with an added f projector. That projector was set by agreement with VASP, so a repeat in VASP isn't wholly independent. "}, "run_times": ["melt and quench of 2 cells with the learned potential PET-MAD, 64 runs (163 atoms): 2,033 to 6,012 s each on 4 vCPUs (AMD EPYC, Intel Xeon).", "r²SCAN relaxation in our DFT code, 127 runs (163 atoms): 137 to 803 s each on 16 vCPUs (AMD EPYC, Intel Xeon).", "HSE06 single point in our DFT code, 4 runs (163 atoms): 498 to 912 s each on 16 vCPUs (AMD EPYC, Intel Xeon)."]}